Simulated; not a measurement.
{"formula": "Bi4Ge3O12", "space_group": "I-43d", "property": "the electronic and static permittivities, Born charges and optical vibrations at Γ", "method": {"name": "the dielectric response, starting from the crystal as relaxed in B3LYP", "program": "our DFT code", "run_in": "B3LYP", "as_run": ["Our DFT code calculated the response to a field and the vibrations at Γ by perturbation theory in B3LYP, for the relaxed crystal. The force constants come from a coarser k-mesh than usual, and are corrected by the change that r²SCAN shows between the two."], "by_quantity": ["birefringence: B3LYP, of the electrons alone, at long wavelengths; in size", "refractive index: B3LYP, of the electrons alone, at long wavelengths"], "in_general": "Perturbation theory gives the electronic permittivity and, except in most magnets, the Born charges. Where it can't take the ground state's functional, another stands in. Harmonic vibrations give the ions' part. Against measurements, r²SCAN's electronic permittivity was typically 5% off (HSE06's 2%), at worst 31% high or 66% low, and the top frequency 3%. Across 120 crystals, r²SCAN's static permittivity was typically 4% off below 20, and 21% above. Our DFT code gives the electrons' response and force constants. A repeat uses VASP. Our own scripts take slopes where runs give only forces or Berry phases, impose symmetry and sum rules, find the modes, and apply Gonze and Lee's formulas."}, "notes": ["Our DFT code calculated the response to a field and the vibrations at Γ by perturbation theory in B3LYP, for the relaxed crystal. The force constants come from a coarser k-mesh than usual, and are corrected by the change that r²SCAN shows between the two."], "structure": {"cell": {"a": 10.75}, "sites": [["Bi", "16c", 0.0915, 0.0915, 0.0915], ["Ge", "12a", 0.375, 0, 0.25], ["O", "48e", 0.0386, 0.1217, 0.6824]], "relaxed_in": "B3LYP", "starting_structure": "a measured one from the Crystallography Open Database"}, "values": {"electronic_permittivity": 3.85, "static_permittivity": 14.1, "refractive_index": 1.961, "birefringence": 0, "lowest_optical_vibration_at_Γ_in_cm⁻¹": 50, "highest_vibration_at_Γ_without_the_longitudinal_shift_in_cm⁻¹": 807, "highest_vibration_at_Γ_with_the_longitudinal_shift_in_cm⁻¹": 807}, "notes_on_the_results": {"notes": ["Electronic permittivity ε∞, with the ions held: 3.85. Well below the gap and above the vibrations, the mean gives a refractive index of 1.961.", "Born charges in e, as means over directions: Bi +4.11 (principal values +3.32, +4.51 and +4.51), Ge +3.75, O −2.31 (principal values −3.55, −2.27 and −1.10).", "Static permittivity, with the ions free and the cell held: 14.1. Of the 10.2 that the ions add to the mean, 4.48 comes from the vibration at 140 cm⁻¹ (kinetic energy 41% O, 32% Ge and 27% Bi), 1.74 from that at 361 cm⁻¹ (72% O and 27% Ge) and 1.20 from that at 59 cm⁻¹ (82% Bi). The polar vibrations' mean frequency, weighted by what each adds and taken over inverse squares, is 128 cm⁻¹.", "Optical vibrations at Γ, without the longitudinal shift, run from 50 to 807 cm⁻¹, and number 111. The lowest one's kinetic energy is 79% Bi and 14% O, and the highest one's 99% O. With the field that a long polar wave brings, the polar vibrations reach 806 cm⁻¹ at most, so the highest frequency is still the 807 of one that isn't polar."]}, "run_times": {"this_calculation": ["Our DFT code, B3LYP DFPT Γ-point phonons with their ground state (38 atoms, 2×2×2 k-mesh): 18 min on 32 vCPUs (AMD EPYC).", "Our DFT code, r²SCAN DFPT Γ-point phonons with their ground state, 2 runs (38 atoms): 3.9 min (2×2×2 k-mesh) and 8.7 min (3×3×3 k-mesh) on 16 vCPUs (AMD EPYC).", "Our DFT code, B3LYP single point (38 atoms, 2×2×2 k-mesh): 1.8 min on 16 vCPUs (AMD EPYC).", "Our DFT code, B3LYP DFPT permittivity and Born charges with their ground state (38 atoms, 2×2×2 k-mesh): 3.1 min on 32 vCPUs (AMD EPYC).", "Together these used 15 vCPU-hours."]}}